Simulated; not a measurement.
{"material": "amorphous In₈₈Sn₁₂ oxide", "family": "amorphous oxide semiconductors", "design": {"base": "In", "second": "Sn", "second_percent": 12, "third": null, "third_percent": 0, "fourth": null, "fourth_percent": 0}, "nominal_atomic_percent": {"In": 34.38, "O": 60.94, "Sn": 4.69}, "method": "One cell of this glass, which learned potentials quenched from the melt and DFT then relaxed. One cell's values scatter about the glass's. Springs kept the hot anions from pairing. So fast a quench leaves more disorder than a real glass has, and the composition may really crystallise or unmix. VASP then calculated the cells in r²SCAN+rVV10 at one k-point, without spin. A cell counts as relaxed if no force is over 0.15 eV/Å. A learned potential proposes how the ions follow a strain or a field, and directions in which it slides are pinned. That can leave one cell's modulus a fifth too high. The moduli are Voigt's averages, an upper bound. Neighbours are counted within 1.32 times the cation's usual distance to its three nearest anions, and their means are over the cations. The mean bond length averages each kind of bond's median. The formation energy is from the elements' crystals and molecules, whose runs had their own cutoff and k-meshes, with no correction. The electrons' responses are plain r²SCAN's. ε∞ is from our DFT code, by perturbation theory on a 3×3×3 mesh, with the cells as VASP had relaxed them. The ions' part of κ is VASP's, with Born charges from a finite field at one k-point. The spectrum is VASP's, of independent electrons on a 3×3×3 mesh, with the empty bands raised by HSE06's shift. Tauc's line is fitted where α is 30,000 to 200,000 per cm, and no gap is given where it ends well below the cells' lowest transitions. The index is at 633 nm, from our DFT code's ε∞, with that spectrum's dispersion.", "check_against_measurements": {"summary": "Against measurements on dense films and bulk glasses of oxides and oxynitrides, this method's mean error, and its root-mean-square error in a change, were: density 1% low and 5% (45 cases); Young's modulus 18% low and 21% (29 cases); index 1% high and 3% (34 cases); dielectric constant κ 3% low and 37% (76 cases); Tauc gap 13% low and 23% (31 cases, and 1 with no value). Over amorphous materials of all sorts, they were 1% high and 2% for 50 bond lengths, and 1% high and 13% for 53 coordination numbers. No formation energy or thermal conductivity was compared. Those cases had ε∞ from VASP's finite field at one k-point, so the index and κ with our DFT code's ε∞ haven't been compared with measurements.", "properties": {"density": {"bar": "met", "least_change_taken_as_resolved": "12%"}, "Young's modulus": {"bar": "missed, with an error in a change of 21% (23% among films), against a bar of 11% and 64% for predicting no change", "least_change_taken_as_resolved": "26%"}, "refractive index": {"bar": "missed, with an error in a change of 4.1% among films, against a bar of 3.5% and 19% for predicting no change", "least_change_taken_as_resolved": "7%"}, "dielectric constant κ": {"bar": "missed, with an error in a change of 37% (45% among films), against a bar of 15% and 90% for predicting no change", "least_change_taken_as_resolved": "57%"}, "mean bond length": {"bar": "missed, with an error in a change of 2.7% among films, against a bar of 2% and 22% for predicting no change", "least_change_taken_as_resolved": "4%"}, "mean coordination number": {"bar": "missed, with an error in a change of 13% (15% among films), against a bar of 10% and 69% for predicting no change", "least_change_taken_as_resolved": "17%"}}}, "atoms_in_the_cell": {"In": 34, "O": 61, "Sn": 5}, "density_g_per_cm3": 6.802, "youngs_modulus_gpa": 103.148, "mean_coordination": 5.667, "mean_bond_length_angstrom": 2.146, "formation_energy_ev_per_atom": -1.766, "static_dielectric_constant": 17.858, "refractive_index": 2.231, "bulk_modulus_gpa": 111.753, "shear_modulus_gpa": 38.312, "electronic_dielectric_constant": 4.559, "hse06_gap_between_levels_at_gamma_ev": 1.972, "failures": [], "structure_from_the_learned_potential": {"cubic_cell_side_angstrom": 11.034, "positions_angstrom": {"In": [[2.006, 8.348, 7.923], [7.175, 8.123, 5.611], [5.301, 10.326, 3.222], [0.088, 7.105, 10.813], [4.097, 3.854, 3.498], [9.842, 4.323, 1.196], [3.665, 1.872, 9.64], [0.056, 3.229, 4.267], [1.015, 10.581, 10.17], [3.874, 7.643, 5.433], [2.52, 3.168, 6.426], [2.542, 0.415, 4.484], [6.361, 10.789, 10.063], [1.226, 1.547, 1.435], [9.154, 10.475, 1.686], [9.28, 1.263, 10.035], [9.801, 7.609, 3.27], [3.845, 8.875, 10.684], [9.595, 8.836, 8.35], [5.528, 5.163, 0.034], [2.703, 4.654, 0.593], [6.41, 2.318, 0.986], [0.456, 3.574, 9.415], [0.317, 5.874, 6.779], [0.293, 0.621, 7.221], [1.445, 6.161, 3.717], [7.494, 5.135, 3.193], [3.523, 5.547, 8.182], [1.682, 9.012, 2.179], [10.014, 10.406, 4.693], [8.215, 4.742, 9.289], [4.724, 7.205, 2.526], [5.998, 5.021, 5.959], [6.093, 7.935, 8.545]], "O": [[11.019, 7.019, 4.977], [0.278, 1.408, 9.125], [0.173, 7.235, 8.458], [2.294, 4.617, 2.623], [1.721, 4.328, 7.99], [0.878, 10.859, 5.406], [8.709, 8.861, 4.527], [5.14, 1.167, 10.902], [0.529, 7.163, 1.984], [1.6, 8.723, 0.038], [9.141, 5.943, 10.932], [2.626, 2.495, 4.429], [7.401, 6.181, 4.934], [3.926, 6.469, 0.718], [10.787, 9.61, 2.864], [1.192, 4.617, 5.26], [7.704, 1.685, 5.774], [2.992, 10.887, 10.169], [10.871, 2.385, 6.191], [10.711, 0.367, 0.506], [4.751, 3.694, 1.514], [2.386, 6.703, 6.666], [9.466, 5.611, 2.748], [3.227, 9.404, 6.536], [4.234, 9.198, 1.729], [10.004, 4.549, 7.903], [2.239, 0.081, 2.457], [6.27, 1.031, 2.79], [6.317, 8.747, 10.706], [7.95, 3.283, 2.144], [6.429, 9.968, 6.469], [3.942, 4.253, 9.833], [9.492, 10.549, 6.747], [4.493, 5.839, 4.203], [7.972, 7.846, 7.587], [6.173, 3.621, 4.213], [2.05, 2.636, 10.919], [8.695, 1.919, 8.144], [2.733, 7.856, 3.623], [4.486, 0.219, 4.982], [5.863, 0.988, 8.091], [8.219, 10.521, 9.044], [3.455, 7.426, 9.161], [9.542, 8.524, 10.464], [3.048, 1.339, 7.546], [5.33, 6.946, 6.849], [9.016, 3.61, 4.649], [11.011, 2.902, 2.282], [6.777, 6.359, 9.774], [4.926, 9.661, 8.808], [9.676, 3.282, 10.446], [8.332, 8.566, 1.887], [4.263, 4.225, 6.739], [9.11, 0.751, 3.393], [6.595, 6.332, 1.631], [6.897, 3.706, 10.526], [7.401, 4.328, 7.353], [0.557, 9.823, 8.305], [5.516, 8.469, 4.15], [0.759, 5.11, 10.913], [7.869, 0.648, 0.44]], "Sn": [[8.942, 3.238, 6.655], [4.578, 10.825, 7.058], [7.663, 2.113, 3.836], [7.832, 7.505, 0.274], [7.661, 0.356, 7.266]]}}, "structure_relaxed_by_dft": {"cubic_cell_side_angstrom": 11.014, "positions_angstrom": {"In": [[2.013, 8.334, 7.917], [7.152, 8.103, 5.606], [5.309, 10.3, 3.219], [0.088, 7.094, 10.785], [4.081, 3.84, 3.499], [9.831, 4.325, 1.191], [3.661, 1.868, 9.616], [0.05, 3.208, 4.25], [1.009, 10.56, 10.164], [3.861, 7.623, 5.418], [2.477, 3.157, 6.398], [2.543, 0.394, 4.474], [6.345, 10.767, 10.054], [1.241, 1.552, 1.44], [9.136, 10.466, 1.692], [9.267, 1.263, 10.028], [9.768, 7.6, 3.271], [3.841, 8.858, 10.674], [9.583, 8.825, 8.328], [5.521, 5.151, 0.034], [2.695, 4.65, 0.591], [6.404, 2.311, 0.988], [0.46, 3.562, 9.401], [0.313, 5.873, 6.766], [0.344, 0.616, 7.212], [1.424, 6.152, 3.705], [7.48, 5.126, 3.183], [3.522, 5.523, 8.161], [1.668, 8.993, 2.175], [9.988, 10.39, 4.699], [8.202, 4.726, 9.267], [4.715, 7.189, 2.518], [5.982, 4.991, 5.944], [6.064, 7.909, 8.528]], "O": [[10.984, 7.035, 4.982], [0.275, 1.402, 9.114], [0.171, 7.219, 8.454], [2.297, 4.616, 2.617], [1.718, 4.322, 7.976], [0.88, 10.822, 5.392], [8.666, 8.864, 4.514], [5.122, 1.167, 10.891], [0.516, 7.147, 1.971], [1.607, 8.698, 0.03], [9.125, 5.94, 10.911], [2.587, 2.475, 4.397], [7.385, 6.167, 4.924], [3.915, 6.466, 0.708], [10.762, 9.594, 2.865], [1.172, 4.616, 5.24], [7.716, 1.674, 5.765], [2.99, 10.864, 10.138], [10.877, 2.381, 6.188], [10.696, 0.372, 0.524], [4.75, 3.686, 1.519], [2.379, 6.688, 6.654], [9.462, 5.594, 2.761], [3.223, 9.387, 6.513], [4.232, 9.187, 1.734], [9.989, 4.552, 7.885], [2.234, 0.069, 2.446], [6.283, 1.016, 2.788], [6.281, 8.732, 10.707], [7.947, 3.279, 2.136], [6.418, 9.964, 6.447], [3.945, 4.235, 9.809], [9.489, 10.534, 6.755], [4.486, 5.821, 4.194], [7.953, 7.833, 7.582], [6.157, 3.598, 4.209], [2.05, 2.634, 10.894], [8.667, 1.93, 8.146], [2.718, 7.843, 3.618], [4.491, 0.23, 4.965], [5.841, 1.016, 8.07], [8.198, 10.498, 9.035], [3.483, 7.412, 9.132], [9.527, 8.528, 10.444], [2.999, 1.319, 7.516], [5.316, 6.914, 6.832], [9.004, 3.613, 4.649], [10.996, 2.903, 2.265], [6.764, 6.346, 9.752], [4.921, 9.652, 8.779], [9.657, 3.28, 10.427], [8.308, 8.554, 1.882], [4.236, 4.192, 6.705], [9.118, 0.773, 3.394], [6.584, 6.321, 1.624], [6.885, 3.691, 10.499], [7.386, 4.315, 7.334], [0.567, 9.801, 8.294], [5.507, 8.452, 4.146], [0.759, 5.103, 10.889], [7.851, 0.644, 0.445]], "Sn": [[8.941, 3.234, 6.648], [4.568, 10.813, 7.038], [7.655, 2.117, 3.832], [7.814, 7.499, 0.267], [7.649, 0.361, 7.26]]}}, "run_times": ["r²SCAN response to a field in our DFT code, 4 runs (97 to 100 atoms): 28 to 39 s each on one H100."]}